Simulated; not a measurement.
{"formula": "K3Ba2RuO6", "space_group": "C2/m", "property": "Bader charges", "method": {"name": "r²SCAN, with Bader's analysis of the density", "program": "our DFT code", "known_error": "In our tests on over 100 crystals, our DFT code's and VASP's mean charges of an element differed by 0.01 e in the median, and by about 0.3 e at most, in perchlorates, where our DFT code's match a calculation with all the electrons."}, "notes": ["A Bader charge is not an oxidation state: in a salt it's usually smaller, and in an alloy it also counts how the atoms share the space.", "Our own script averages the atoms' charges, and gives any maximum of the density on a bond between two like atoms of a non-metal or metalloid to those atoms.", "The remaining notes are on the crystal's structure and ground state.", "r²SCAN can choose the wrong magnetic order, or give one to a crystal that really has none."], "caution": "The crystal's structure or ground state is in some doubt; see the notes after the results.", "values": {"mean_charges_e": {"K": 0.81, "Ba": 1.52, "Ru": 2.04, "O": -1.25}, "mean_basin_volumes_Å3": {"K": 19.9, "Ba": 24.2, "Ru": 10.6, "O": 15.5}}, "structure": {"cell": {"a": 6.32, "b": 11.029, "c": 6.427, "beta": 109.2}, "sites": [["K", "2a", 0, 0, 0], ["K", "4g", 0, 0.3467, 0], ["Ba", "4h", 0, 0.1679, 0.5], ["Ru", "2d", 0, 0.5, 0.5], ["O", "4i", 0.2989, 0, 0.686], ["O", "8j", 0.1933, 0.3705, 0.6925]], "relaxed_in": "r²SCAN", "starting_structure": "a calculated one from the Alexandria database"}, "ground_state": {"method": "r²SCAN", "program": "our DFT code", "energy_above_hull_meV_per_atom": 36, "magnetic_order": "antiferromagnetic"}, "notes_on_the_results": {"notes": ["The remaining notes are on the crystal's structure and ground state.", "Without a U, the gap in r²SCAN of a compound with moments on an open d shell can be several times too narrow.", "The ground state leaves out spin–orbit coupling, which is strong on Ru, and can change or remove the moments, and with them the order and any gap."]}, "run_times": {"this_property": ["Our DFT code, r²SCAN single point with Bader charges (24 atoms, 96 k-points, spin-polarised): 34 s on 16 vCPUs (Intel Xeon)."]}}